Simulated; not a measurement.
{"property": "hyperfine couplings of a paramagnetic defect, as ESR and ENDOR would see them", "host": "zinc-blende GaAs", "formula": "GaAs", "defect": "N on a site of As next to Si on a site of Ga", "symbol": "N_As–Si_Ga", "charge": 0, "spin_S": "1/2", "method": "Every coupling is calculated by DFT, and not measured, in the plane-wave PAW program VASP 6.6.1 (a patched build), with the tensors as in Szász, Hornos, Marsman and Gali (Phys. Rev. B 88, 075202). Each is under its method's name: the screened hybrid HSE06; DD-PBE0, an unscreened hybrid with a share of 1/ε∞ = 0.086 of exact exchange (with ε∞ from r²SCAN in our DFT code); the meta-GGA r²SCAN; or the GGA PBEsol. With less exact exchange a trapped carrier tends to spread further. The cell has 216 sites, on r²SCAN's lattice from our DFT code, with one mean-value k-point, a cutoff of 400 eV and the PAW files As_GW, Ga_GW, N and Si_GW. The starting structure and the spin came from an earlier search over sites, shapes and spins, in r²SCAN and HSE06 in our DFT code. HSE06 relaxed it at that spin, aiming at forces under 0.05 eV/Å. Each method was then made self-consistent at that one structure and spin, from HSE06's orbitals. To show the one k-point's error, which is probably smaller in the hybrids, PBEsol was also run on a 2×2×2 Monkhorst–Pack mesh. The contact term includes VASP's perturbative term for the core's polarisation at N, which VASP finds with a GGA's potential in every method. It leaves out the frozen core's polarisation at As, Ga and Si. No quadrupole coupling is given for Ga, as the field gradient there depends too much on the PAW file or on spin–orbit coupling. The calculation is scalar-relativistic, with no spin–orbit coupling, and so has no g shift and no orbital term. It has no vibrations either. Nuclear spins, moments and abundances are from EasySpin's table, after Stone (IAEA INDC(NDS)-0658 and 0650).", "lab_check": "For nuclei other than transition-metal guests' own, the method passed its check against 73 measured couplings of 45 centres: HSE06's median error in a coupling's size was 7%, with 65 within 30%. DD-PBE0's was 7%, r²SCAN's 10% and PBEsol's 19%. HSE06's median error in 16 measured quadrupole couplings' sizes was 8%, and 58 of 71 centres had the point group of their source's model. Signs weren't checked, and many of the measured values were read from abstracts or from others' tables. Another 8 measured centres have no finished calculation.", "known_error": "In tests in HSE06 on a few centres, the largest coupling of the atom with the most spin changed by up to 7% in a cell twice as large (5 centres, in SiC, AlN, Si₃N₄ and HfO₂), by up to 3% with a higher cutoff and finer grids (9 centres), and by under 1% when relaxed further (10). In the first two of those tests, weaker couplings changed by up to 11% and 6%. All of those were at the Γ point. For five more centres in smaller cells of InGaZnO₄, In₂O₃ and ZnO, three of them at a mean-value point, the higher cutoff and finer grids changed none by over 4%. In narrower gaps the spin reaches further, and the errors are larger: for Se⁺ in Si, in PBEsol, 512 sites on a mesh changed the nearest Si's coupling by about 20%, and a weaker one by over a factor of two. Each PAW file was tested on a few small radicals or free ions, against all-electron X2C in PySCF in the same functional, with the coupling's operator by our own code. Each isotope below has VASP's error in a for the worst test with s-like spin, and for the worst with pure p or d spin, whose a comes from polarisation alone, where there was such a test. Those errors are percentages of the all-electron HSE06 value, and a positive one lies on the side away from zero. With p or d spin, much of r²SCAN's and PBEsol's difference from HSE06 in a is this error in the core's treatment, so b and the atoms' spins compare the functionals more fairly. The field gradients weren't tested in that way. Quadrupole couplings of B, Zn, Ga, Ge and In may be somewhat off. Searching 61 defects again, with three times the random moves, found a lower state at 7 of their 183 stable charges (4%).", "definitions": "Couplings are for H = S·A·I, with the state's whole spin S, and include the sign of the isotope's magnetic moment. The isotropic part a is the contact term. The axial part b is half of the dipolar principal value of largest size, so an axial tensor has a + 2b along its axis and a − b across it. At g = 2, 28.0 MHz splits a line by 1 mT. Vzz is the electric field gradient's principal value of largest size, and η is |Vxx − Vyy|/|Vzz|. In the methods other than HSE06, b and Vzz are from the principal values whose axes lie nearest to HSE06's. An atom's spin is the net spin, in electrons, of all the space that is nearer to it than to any other atom, so a vacancy's is shared among its neighbours. The parts by angular momentum are those within its PAW sphere, which misses much of a diffuse orbital and can take in some of a neighbour's. Places are in Å from the defect's middle. They and the axes are in the Cartesian frame of the primitive cell below. A small v is a vacancy.", "notes": ["In the search this charge was never the lowest, at any Fermi level in the gap, so it would be seen only out of equilibrium, as after light or irradiation.", "In HSE06 22% of the net spin lies on the half of the cell's atoms that are furthest from the defect and from its main spins, so its couplings probably depend on the cell's size.", "In PBEsol on the mesh a level is partly filled, or a filled one lies above an empty one, so there the state isn't a gapped ground state at this spin."], "structure_in_HSE06": {"in_words": "One Si lies 0.44 Å from a 4-fold site of Ga, with 1 N at 1.83 Å and 3 As at 2.45 to 2.46 Å. One N lies on a 4-fold site of As, with 1 Si at 1.83 Å and 3 Ga at 2.14 to 2.16 Å. Those two atoms are 1.83 Å apart.", "atoms_as_element_x_y_z_spin": ["Si -0.53 -0.53 -0.53 0.10", "N 0.53 0.53 0.53 0.07", "Ga 1.81 -0.60 1.81 0.04", "Ga -0.61 1.84 1.82 0.07", "Ga 1.82 1.84 -0.61 0.07", "As 0.58 -2.06 -2.09 0.03", "As -2.09 -2.06 0.58 0.03", "As -2.07 0.60 -2.07 0.02"]}, "spin_on_all_atoms_by_element": {"HSE06": {"As": 0.38, "Ga": 0.47, "N": 0.07, "Si": 0.1}, "DD-PBE0": {"As": 0.4, "Ga": 0.46, "N": 0.06, "Si": 0.09}, "r²SCAN": {"As": 0.38, "Ga": 0.45, "N": 0.07, "Si": 0.1}, "PBEsol": {"As": 0.41, "Ga": 0.46, "N": 0.06, "Si": 0.07}, "PBEsol on the mesh": {"As": 0.4, "Ga": 0.47, "N": 0.06, "Si": 0.07}}, "isotopes": {"²⁹Si": {"I": "1/2", "γ/2π_MHz/T": -8.465, "natural_abundance_percent": 4.6832, "tests_on_radicals": {"with s-like spin": {"all_electron_a_in_HSE06_MHz": -416, "VASP's_error_percent": {"HSE06": 1, "r²SCAN": -5, "PBEsol": 2}}, "with pure p spin": {"all_electron_a_in_HSE06_MHz": -145, "VASP's_error_percent": {"HSE06": 3, "r²SCAN": -15, "PBEsol": 8}}, "VASP's_error_in_b_in_HSE06_percent": -1}}, "¹⁴N": {"I": "1", "γ/2π_MHz/T": 3.078, "Q_barn": 0.02044, "natural_abundance_percent": 99.632, "tests_on_radicals": {"with s-like spin": {"all_electron_a_in_HSE06_MHz": 127, "VASP's_error_percent": {"HSE06": 2, "r²SCAN": 13, "PBEsol": 5}}, "with pure p spin": {"all_electron_a_in_HSE06_MHz": 26.2, "VASP's_error_percent": {"HSE06": 6, "r²SCAN": 67, "PBEsol": 22}}, "VASP's_error_in_b_in_HSE06_percent": 3}}, "⁶⁹Ga": {"I": "3/2", "γ/2π_MHz/T": 10.248, "Q_barn": 0.171, "natural_abundance_percent": 60.108, "tests_on_radicals": {"with s-like spin": {"all_electron_a_in_HSE06_MHz": 1783, "VASP's_error_percent": {"HSE06": 1, "r²SCAN": -4, "PBEsol": 1}}, "with pure p spin": {"all_electron_a_in_HSE06_MHz": -310, "VASP's_error_percent": {"HSE06": 6, "r²SCAN": 39, "PBEsol": 2}}, "VASP's_error_in_b_in_HSE06_percent": 3}}, "⁷⁵As": {"I": "3/2", "γ/2π_MHz/T": 7.315, "Q_barn": 0.314, "natural_abundance_percent": 100.0, "tests_on_radicals": {"with s-like spin": {"all_electron_a_in_HSE06_MHz": 1127, "VASP's_error_percent": {"HSE06": 2, "r²SCAN": -3, "PBEsol": 3}}, "with pure p spin": {"all_electron_a_in_HSE06_MHz": -25.0, "VASP's_error_percent": {"HSE06": 43, "r²SCAN": 218, "PBEsol": -30}}, "VASP's_error_in_b_in_HSE06_percent": 1}}}, "about_the_shells": "No symmetry was imposed on the runs. The approximate point group has those of the crystal's operations that keep the nearby atoms within 0.07 Å (0.2 Å in a flexible network, if its bonds match), and the main spins and their couplings within 15%, in HSE06 or on a mesh if one was run. Spins and tensors are averaged over it, since the supercell and its k-point often have less symmetry than the defect. Where they split like nuclei by more than that, the group found is too low. A shell is the nuclei of one element that lie about as far from the defect's middle and whose principal values match within about 5% of the largest, by symmetry or by chance. Its values are their mean, and its place, neighbours and axis are those of one of them. Only the defect's own atoms, those with the most spin and the most strongly coupled are given, and none that lies nearly as close to the defect's image in the next cell. The values are for one frozen structure, whose spin can be gathered on fewer atoms than ESR finds. A real centre that hops or tunnels between like distortions shows their average, and one on another of the host's sites may differ.", "approximate_point_group": "Cs", "shells": [{"nucleus": "²⁹Si", "count": 1, "role": "the defect's own and the one with the most spin in HSE06", "place_Å": "-0.53 -0.53 -0.53", "neighbours": "1 N at 1.83 Å and 3 As at 2.45 to 2.46 Å", "spin_on_each_atom": {"HSE06": 0.095, "DD-PBE0": 0.086, "r²SCAN": 0.098, "PBEsol": 0.075, "PBEsol on the mesh": 0.069}, "spin_in_its_sphere_in_HSE06": {"s": 0.035, "p": 0.008, "d": 0.004}, "isotropic_a_MHz": {"HSE06": -334, "DD-PBE0": -298, "r²SCAN": -330, "PBEsol": -255, "PBEsol on the mesh": -215}, "axial_b_MHz": {"HSE06": -1.8, "DD-PBE0": -1.76, "r²SCAN": -2.18, "PBEsol": -1.68, "PBEsol on the mesh": -0.51}, "principal_values_in_HSE06_MHz": [-338, -333, -332], "axis_of_b_in_HSE06": "0.68 -0.27 0.68"}, {"nucleus": "¹⁴N", "count": 1, "role": "the defect's own", "place_Å": "0.53 0.53 0.53", "from_the_nearest_atom_with_the_most_spin_Å": 1.83, "neighbours": "1 Si at 1.83 Å and 3 Ga at 2.14 to 2.16 Å", "spin_on_each_atom": {"HSE06": 0.065, "DD-PBE0": 0.061, "r²SCAN": 0.066, "PBEsol": 0.058, "PBEsol on the mesh": 0.059}, "spin_in_its_sphere_in_HSE06": {"s": 0.052, "p": -0.006}, "isotropic_a_MHz": {"HSE06": 174, "DD-PBE0": 146, "r²SCAN": 157, "PBEsol": 124, "PBEsol on the mesh": 127}, "core's_part_of_a_in_HSE06_MHz": 5.05, "axial_b_MHz": {"HSE06": 0.43, "DD-PBE0": 0.35, "r²SCAN": 0.4, "PBEsol": 0.27, "PBEsol on the mesh": 0.04}, "principal_values_in_HSE06_MHz": [175, 174, 173], "quadrupole_coupling_eQVzz/h_MHz": {"HSE06": 0.51, "DD-PBE0": 0.48, "r²SCAN": 0.47, "PBEsol": 0.41, "PBEsol on the mesh": 0.46}, "η_in_HSE06": 0.38}, {"nucleus": "⁶⁹Ga", "count": 2, "place_Å": "1.82 1.84 -0.61", "from_the_nearest_atom_with_the_most_spin_Å": 3.34, "neighbours": "1 N at 2.16 Å and 3 As at 2.50 to 2.51 Å", "spin_on_each_atom": {"HSE06": 0.073, "DD-PBE0": 0.065, "r²SCAN": 0.067, "PBEsol": 0.057, "PBEsol on the mesh": 0.051}, "spin_in_its_sphere_in_HSE06": {"s": 0.036, "p": 0.02, "d": 0.001}, "isotropic_a_MHz": {"HSE06": 582, "DD-PBE0": 528, "r²SCAN": 579, "PBEsol": 462, "PBEsol on the mesh": 375}, "axial_b_MHz": {"HSE06": 7.24, "DD-PBE0": 6.39, "r²SCAN": 6.5, "PBEsol": 5.65, "PBEsol on the mesh": 4.82}, "principal_values_in_HSE06_MHz": [596, 575, 574], "axis_of_b_in_HSE06": "-0.40 -0.52 0.75"}, {"nucleus": "⁶⁹Ga", "count": 2, "caution": "Some of these results are doubtful; see the notes after them.", "place_Å": "-3.57 -3.55 -0.80", "from_the_nearest_atom_with_the_most_spin_Å": 4.3, "neighbours": "4 As at 2.44 to 2.51 Å", "spin_on_each_atom": {"HSE06": 0.028, "DD-PBE0": 0.026, "r²SCAN": 0.027, "PBEsol": 0.025, "PBEsol on the mesh": 0.018}, "spin_in_its_sphere_in_HSE06": {"s": 0.013, "p": 0.01, "d": 0.001}, "isotropic_a_MHz": {"HSE06": 216, "DD-PBE0": 210, "r²SCAN": 219, "PBEsol": 197, "PBEsol on the mesh": 130}, "axial_b_MHz": {"HSE06": 4.57, "DD-PBE0": 4.17, "r²SCAN": 4.73, "PBEsol": 3.73, "PBEsol on the mesh": 2.69}, "principal_values_in_HSE06_MHz": [225, 212, 210], "axis_of_b_in_HSE06": "0.42 0.27 0.87", "notes_on_the_results": {"caution": ["Between the one k-point and the mesh, PBEsol differs by over a third in this shell's largest hyperfine coupling, so every method is rough there."]}}, {"nucleus": "⁶⁹Ga", "count": 1, "caution": "Some of these results are doubtful; see the notes after them.", "place_Å": "1.81 -0.60 1.81", "from_the_nearest_atom_with_the_most_spin_Å": 3.3, "neighbours": "1 N at 2.14 Å and 3 As at 2.49 to 2.52 Å", "spin_on_each_atom": {"HSE06": 0.04, "DD-PBE0": 0.032, "r²SCAN": 0.033, "PBEsol": 0.026, "PBEsol on the mesh": 0.045}, "spin_in_its_sphere_in_HSE06": {"s": 0.01, "p": 0.014, "d": 0.001}, "isotropic_a_MHz": {"HSE06": 158, "DD-PBE0": 108, "r²SCAN": 138, "PBEsol": 57.8, "PBEsol on the mesh": 306}, "axial_b_MHz": {"HSE06": 5.31, "DD-PBE0": 4.58, "r²SCAN": 4.6, "PBEsol": 3.99, "PBEsol on the mesh": 4.28}, "principal_values_in_HSE06_MHz": [168, 153, 152], "axis_of_b_in_HSE06": "-0.57 0.60 -0.57", "notes_on_the_results": {"caution": ["Between the one k-point and the mesh, PBEsol differs by over a third in this shell's largest hyperfine coupling, so every method is rough there."]}}, {"nucleus": "⁶⁹Ga", "count": 2, "caution": "Some of these results are doubtful; see the notes after them.", "place_Å": "4.82 4.85 -0.78", "from_the_nearest_atom_with_the_most_spin_Å": 7.59, "neighbours": "4 As at 2.45 to 2.48 Å", "spin_on_each_atom": {"HSE06": 0.018, "DD-PBE0": 0.017, "r²SCAN": 0.018, "PBEsol": 0.017, "PBEsol on the mesh": 0.011}, "spin_in_its_sphere_in_HSE06": {"s": 0.009, "p": 0.006, "d": 0.001}, "isotropic_a_MHz": {"HSE06": 147, "DD-PBE0": 148, "r²SCAN": 150, "PBEsol": 144, "PBEsol on the mesh": 86.7}, "axial_b_MHz": {"HSE06": 2.74, "DD-PBE0": 2.55, "r²SCAN": 2.89, "PBEsol": 2.35, "PBEsol on the mesh": 1.56}, "principal_values_in_HSE06_MHz": [153, 145, 144], "axis_of_b_in_HSE06": "-0.16 -0.42 0.90", "notes_on_the_results": {"caution": ["Between the one k-point and the mesh, PBEsol differs by over a third in this shell's largest hyperfine coupling, so every method is rough there."]}}, {"nucleus": "⁷⁵As", "count": 2, "caution": "Some of these results are doubtful; see the notes after them.", "place_Å": "-2.09 -2.06 0.58", "from_the_nearest_atom_with_the_most_spin_Å": 2.45, "neighbours": "1 Si at 2.45 Å and 3 Ga at 2.48 to 2.51 Å", "spin_on_each_atom": {"HSE06": 0.028, "DD-PBE0": 0.027, "r²SCAN": 0.025, "PBEsol": 0.025, "PBEsol on the mesh": 0.02}, "spin_in_its_sphere_in_HSE06": {"s": 0.005, "p": 0.005, "d": 0.002}, "isotropic_a_MHz": {"HSE06": 127, "DD-PBE0": 123, "r²SCAN": 124, "PBEsol": 114, "PBEsol on the mesh": 61.4}, "axial_b_MHz": {"HSE06": 5.75, "DD-PBE0": 5.13, "r²SCAN": 5.43, "PBEsol": 4.34, "PBEsol on the mesh": 3.68}, "principal_values_in_HSE06_MHz": [138, 123, 118], "axis_of_b_in_HSE06": "-0.39 -0.57 0.72", "quadrupole_coupling_eQVzz/h_MHz": {"HSE06": 65.0, "DD-PBE0": 64.1, "r²SCAN": 64.2, "PBEsol": 60.8, "PBEsol on the mesh": 64.0}, "η_in_HSE06": 0.13, "notes_on_the_results": {"caution": ["Between the one k-point and the mesh, PBEsol differs by over a third in this shell's largest hyperfine coupling, so every method is rough there."]}}, {"nucleus": "⁶⁹Ga", "count": 2, "caution": "Some of these results are doubtful; see the notes after them.", "place_Å": "4.84 2.06 -3.58", "from_the_nearest_atom_with_the_most_spin_Å": 6.7, "neighbours": "4 As at 2.45 to 2.48 Å", "spin_on_each_atom": {"HSE06": 0.012, "DD-PBE0": 0.012, "r²SCAN": 0.012, "PBEsol": 0.012, "PBEsol on the mesh": 0.009}, "spin_in_its_sphere_in_HSE06": {"s": 0.006, "p": 0.004, "d": 0.001}, "isotropic_a_MHz": {"HSE06": 104, "DD-PBE0": 107, "r²SCAN": 107, "PBEsol": 106, "PBEsol on the mesh": 65.1}, "axial_b_MHz": {"HSE06": 1.8, "DD-PBE0": 1.69, "r²SCAN": 1.89, "PBEsol": 1.54, "PBEsol on the mesh": 1.1}, "principal_values_in_HSE06_MHz": [107, 103, 102], "axis_of_b_in_HSE06": "0.15 0.89 -0.44", "notes_on_the_results": {"caution": ["Between the one k-point and the mesh, PBEsol differs by over a third in this shell's largest hyperfine coupling, so every method is rough there."]}}], "agreement_between_methods": {"about": "Each is against HSE06. The overlap is 1 − Σ|s − s′|/Σ(|s| + |s′|) over all atoms, and is 1 where their spins are the same. The counts and the mean are over the shells above that have a principal value of 5 MHz or more in HSE06, and the mean is of the changes' sizes, in the principal value whose axis lies nearest to that of HSE06's largest.", "DD-PBE0": {"overlap_of_the_atoms'_spins": 0.94, "shells_with_the_same_sign_of_a": "8 of 8", "same_strongest_shell": true, "mean_change_in_the_largest_principal_value_percent": 9}, "r²SCAN": {"overlap_of_the_atoms'_spins": 0.96, "shells_with_the_same_sign_of_a": "8 of 8", "same_strongest_shell": true, "mean_change_in_the_largest_principal_value_percent": 4}, "PBEsol": {"overlap_of_the_atoms'_spins": 0.88, "shells_with_the_same_sign_of_a": "8 of 8", "same_strongest_shell": true, "mean_change_in_the_largest_principal_value_percent": 20}}, "host_crystal": {"space_group": "F-43m", "primitive_cell_Å": ["2.8340 -2.8341 0.0000", "-2.8340 0.0000 -2.8340", "2.8340 2.8341 0.0000"], "supercell_matrix": [[3, 6, 3], [3, 0, 3], [3, 0, -3]], "nearest_image_Å": 17}, "run_times": ["a rough start in PBEsol or PBEsol+U, an HSE06 relaxation, and the couplings in HSE06 and then in the three other methods, and in PBEsol on a mesh, in VASP (216 atoms): 11,114 s on 32 vCPUs (AMD EPYC)."]}